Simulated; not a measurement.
{"formula": "KMnCl3·2H2O", "space_group": "P-1", "property": "band gap", "method": {"name": "HSE06, without phonons or spin–orbit coupling", "program": "dft", "known_error": "We have no test on such salts of divalent manganese, and in our tests on ten ionic halides without moments, to which it gave 4 to 6 eV, HSE06 was 1.1 to 2.6 eV narrower than the measured band gap."}, "notes": ["Excitations within a partly filled d shell can absorb light far below this gap.", "Coordinates of k are in the reciprocal axes of the conventional cell.", "The remaining notes are on the crystal's structure and ground state.", "r²SCAN+U can choose the wrong magnetic order, or give one to a crystal that really has none."], "caution": "The crystal's structure or ground state is in some doubt; see the notes after the results.", "structure": {"cell": {"a": 6.412, "b": 6.916, "c": 9.269, "alpha": 69.12, "beta": 88.93, "gamma": 67.57}, "sites": [["K", "2i", 0.0824, 0.1414, 0.1967], ["Mn", "2i", 0.3792, 0.4673, 0.3248], ["O", "2i", 0.267, 0.2149, 0.4808], ["O", "2i", 0.4691, 0.7384, 0.166], ["H", "2i", 0.1056, 0.2653, 0.4927], ["H", "2i", 0.3452, 0.0938, 0.5805], ["H", "2i", 0.3753, 0.2775, 0.8131], ["H", "2i", 0.4537, 0.7529, 0.0573], ["Cl", "2i", 0.0027, 0.3442, 0.8341], ["Cl", "2i", 0.243, 0.7037, 0.4978], ["Cl", "2i", 0.4404, 0.7993, 0.812]], "relaxed_in": "r²SCAN+U (U = 1.7 eV on Mn)", "starting_structure": "a measured one from the Crystallography Open Database"}, "values": {"band_gap_eV": 5.08, "gap_type": "direct", "valence_top_at": "Γ", "conduction_bottom_at": "Γ", "least_direct_gap_eV": 5.08, "sizes_of_the_largest_moments_within_atomic_spheres_μB": {"Mn": 4.28}}, "ground_state": {"method": "r²SCAN+U", "program": "dft", "energy_above_hull_meV_per_atom": 0, "band_gap_eV": 4.32, "magnetic_order": "ferromagnetic", "kind_of_order_is_decided_in_this_method": false}, "notes_on_the_results": {"notes": ["Both edges belong to the majority spin.", "The valence bands are as high at the zone-boundary point k = (0.5, 0.5, 0.5), to within 0.01 eV.", "The remaining notes are on the crystal's structure and ground state.", "The magnetic order is undecided, since the lowest states are too close to rank with confidence.", "The gap depends on the order: in r²SCAN+U and on the same k-points, another state, with opposed spins and no net moment, has a gap that is 0.22 eV wider."]}, "run_times": {"this_property": ["HSE06 single point with band energies (22 atoms, 18 k-points, bands at 6 k-points, spin-polarised): 47 s on 16 vCPUs (AMD EPYC)."]}}